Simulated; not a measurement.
{"formula": "Sr4SeS3", "space_group": "P4/mmm", "property": "band gap under pressure", "method": {"name": "r²SCAN+rVV10, from cells of slightly less and more volume with the shape and atoms relaxed, at 0 K", "program": "dft", "known_error": "In our tests of r²SCAN on nine mostly stiff crystals without moments, the gap's dE/d ln V was on average 1.0 eV from the measured one and its dE/dP 7 meV per GPa, though a soft crystal's error per GPa can be many times that."}, "notes": ["The remaining notes are on the crystal's structure and ground state.", "The gap in r²SCAN+rVV10 is typically 20 to 30% too narrow, by our tests."], "values": {"gap_slope_with_pressure_meV_per_GPa": -43.6, "gap_slope_with_log_volume_eV": 2.27, "least_direct_gap_slope_with_log_volume_eV": 2.27, "hydrostatic_bulk_modulus_GPa": 52.1}, "structure": {"cell": {"a": 4.297, "c": 12.145}, "sites": [["Sr", "1a", 0, 0, 0], ["Sr", "1b", 0, 0, 0.5], ["Sr", "2h", 0.5, 0.5, 0.2545], ["Se", "1c", 0.5, 0.5, 0], ["S", "1d", 0.5, 0.5, 0.5], ["S", "2g", 0, 0, 0.2519]], "relaxed_in": "r²SCAN+rVV10", "starting_structure": "a calculated one from the Open Quantum Materials Database"}, "ground_state": {"method": "r²SCAN+rVV10", "program": "dft", "energy_above_hull_meV_per_atom": 9, "band_gap_eV": 2.72, "magnetic_order": "none"}, "notes_on_the_results": {"notes": ["With 2% less and more volume (steps of 0.02 in ln V), and the shape and atoms relaxed, the pressure changes by +1.09 and −1.00 GPa, which is a bulk modulus of 52.1 GPa. Each 1% of volume changes a by 0.33% and c by 0.33%.", "The r²SCAN+rVV10 gap changes by −47 meV when squeezed and by +44 meV when stretched, so dE/d ln V is 2.27 eV and dE/dP is −43.6 meV per GPa.", "The gap stays direct, so the least direct gap has nearly the same slope."]}, "run_times": {"this_property": ["r²SCAN+rVV10 relaxation in a fixed cell, 5 runs (8 atoms, 243 k-points): from 6 s (1 step) to 11 s (3 steps) on 16 vCPUs (AMD EPYC), summing to 42 s.", "r²SCAN+rVV10 single point with band energies, 3 runs (8 atoms, bands at 30 k-points): from 11 s (50 k-points) to 11 s (36 k-points) on 4 vCPUs (AMD EPYC), summing to 33 s.", "Together these used 13 vCPU-minutes."]}}